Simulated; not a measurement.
{"formula": "MgZn2As2", "space_group": "P-3m1", "property": "quasiparticle band gap", "method": {"name": "G₀W₀ from r²SCAN, without phonons or spin–orbit coupling, but for the values that name the coupling", "program": "dft", "known_error": "In our tests on 44 semiconductors without heavy atoms, none an oxide, G₀W₀ from r²SCAN missed the measured band gap by 0.15 eV on average, and was more often too wide."}, "notes": ["For the gap with spin–orbit coupling, each band edge is moved as the coupling moves it in r²SCAN.", "The DFT code gives the quasiparticle levels, and our own scripts extrapolate them in plane waves and k-points and interpolate them onto a denser mesh of k-points.", "Coordinates of k are in the reciprocal axes of the conventional cell."], "structure": {"cell": {"a": 4.05, "c": 6.688}, "sites": [["Mg", "1a", 0, 0, 0], ["Zn", "2d", "1/3", "2/3", 0.3732], ["As", "2d", "1/3", "2/3", 0.7605]], "relaxed_in": "r²SCAN", "starting_structure": "a calculated one, made by putting other elements into a structure from the Materials Project or the Crystallography Open Database and relaxing it with the learned potential PET-OMat"}, "values": {"band_gap_eV": 0.89, "gap_type": "indirect", "valence_top_at": "Γ", "conduction_bottom_at": "near k = (0.41, 0, 0.34)", "least_direct_gap_eV": 1.7, "least_direct_gap_at": "Γ", "numerical_error_eV": 0.07, "quasiparticle_weight_at_valence_top": 0.78, "quasiparticle_weight_at_conduction_bottom": 0.79, "gap_between_the_same_states_in_r²SCAN_eV": 0.49, "gap_between_the_same_states_with_bare_exchange_eV": 5.2, "band_gap_with_spin_orbit_eV": 0.79, "least_direct_gap_with_spin_orbit_eV": 1.61}, "ground_state": {"method": "r²SCAN", "program": "dft", "energy_above_hull_meV_per_atom": 0, "band_gap_eV": 0.49, "magnetic_order": "none"}, "notes_on_the_results": {"notes": ["On 192 k-points, with the screening and the empty bands cut off at 100 eV, G₀W₀'s gap is an unconverged 0.75 eV. Extrapolating the mesh, from 100 and 192 points, changes that by +0.01 eV. Extrapolating the basis, by runs with harder PAW files and cutoffs of up to 400 eV on a coarser mesh, and by a remainder that is fitted to higher cutoffs in small cells, changes it by +0.14 eV. An edge lies between the mesh's points, where the correction is interpolated. The numerical error is about ±0.07 eV, mostly from the basis."]}, "run_times": {"this_property": ["G₀W₀@r²SCAN quasiparticle energies with their ground state, 4 runs (5 atoms): from 5 s (2×2×2 k-mesh, 248 bands, 100 eV screening cutoff) to 21 s (2×2×2 k-mesh, 945 bands, 260 eV screening cutoff) on 4 vCPUs (AMD EPYC), summing to 54 s.", "G₀W₀@r²SCAN quasiparticle energies with their ground state, 2 runs (5 atoms): 13 s (192 k-points, 248 bands, 100 eV screening cutoff) and 20 s (2×2×2 k-mesh, 1,766 bands, 400 eV screening cutoff) on 16 vCPUs.", "r²SCAN single point with band energies, 2 runs (5 atoms, 288 k-points): 5 s (bands at 2 k-points) and 6 s (bands at 38 k-points) on 4 vCPUs (AMD EPYC).", "r²SCAN+SOC single point with band energies (5 atoms, 196 k-points, with a search for the band edges over many further k-points): 5 s on 16 vCPUs (AMD EPYC).", "Together these used 14 vCPU-minutes."]}}